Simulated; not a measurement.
{"formula": "FeSnF4", "space_group": "P2_1/c", "property": "Mössbauer parameters", "of": {"nucleus": "119Sn"}, "method": {"name": "r²SCAN", "program": "dft", "known_error": "In our tests its isomer shifts missed 27 measured ones by 0.12 mm/s on average, and its splittings were typically a quarter off, and too large for tin(II)."}, "notes": ["The parameters are for atoms at rest. Velocities are for the γ ray of 23.87 keV. They are calculated without the U, on the structure and in the magnetic order that r²SCAN+U gave. The splitting has the sign of eQVzz, for the excited level's tabulated quadrupole moment Q of −132 mb (Stone, IAEA, INDC(NDS)-0833, 2021).", "The hyperfine field rests on the calculated magnetic order, leaves out its orbital and dipolar parts, and isn't given as a value. At Sb in Pd₂MnSb it was 15% too large (Phys. Rev. C 13, OSTI 7362589).", "The isomer shift is against CaSnO₃ or SnO₂, from the density at the nucleus by a straight line that is fitted to the measured shifts of 27 sites. How well it ranks similar crystals hasn't been tested.", "Spin–orbit coupling is left out, which can move the gradients at and beside Sn. In our tests it moved some heavy elements' by next to nothing, and Bi's in Bi₂Se₃ by over half.", "The gradients are those of the magnetic state, whose order, uneven filling of the orbitals or slight distortion can give a site a gradient or an asymmetry that the structure's symmetry forbids.", "The remaining notes are on the crystal's structure and ground state.", "In our tests on five chlorides and bromides, the gap in r²SCAN with a U was up to 1.5 eV too narrow. We have tested no fluoride, whose gap may be several eV too narrow.", "r²SCAN+U can choose the wrong magnetic order, or give one to a crystal that really has none."], "caution": "The crystal's structure or ground state is in some doubt; see the notes after the results.", "structure": {"cell": {"a": 5.449, "b": 5.648, "c": 5.479, "beta": 92.49}, "sites": [["Fe", "2a", 0, 0, 0], ["Sn", "2d", 0.5, 0, 0.5], ["F", "4e", 0.1512, 0.1925, 0.7052], ["F", "4e", 0.3171, 0.6431, 0.6147]], "relaxed_in": "r²SCAN+U (U = 2.5 eV on Fe)", "starting_structure": "a calculated one from the Alexandria database"}, "values": {"sites": {"Sn": {"isomer_shift_mm_per_s": 4.63, "quadrupole_splitting_mm_per_s": -0.47, "Vzz_1e21_V_per_m2": 5.24, "asymmetry": 0.74, "Vzz_axis": "at 77° to its shortest bond (to F)", "contact_hyperfine_field_T": null}}}, "ground_state": {"method": "r²SCAN+U", "program": "dft", "energy_above_hull_meV_per_atom": 102, "magnetic_order": "antiferromagnetic"}, "notes_on_the_results": {"notes": ["At Sn the calculation gives a contact hyperfine field of size 0.7 T.", "By Löwdin's projections, Sn's valence shell holds 1.93 s and 0.92 p electrons, of which the p orbital along the axis of Vzz holds 0.28 electrons, and the two across it 0.32 each on average. These counts move charge from anions to cations, so they compare only between sites with like neighbours, and to about 0.03 electron. In our tests an imbalance of under 0.2 electron followed the gradient poorly. In a few test crystals an s electron was worth about +3.6 mm/s of shift, and a p electron −0.4.", "The remaining notes are on the crystal's structure and ground state.", "Another structure of this formula, one from Alexandria in space group P-1, lies 84 meV per atom below the crystal.", "The electrons with a U may settle in several states, and this is the lowest that a search found in this cell."]}, "run_times": {"this_property": ["r²SCAN single point (12 atoms, 54 k-points, spin-polarised): 25 s on 4 vCPUs (Intel Xeon).", "r²SCAN single point, 2 runs (12 atoms, 250 k-points, spin-polarised): 48 to 70 s each on 16 vCPUs (Intel Xeon).", "r²SCAN single point with electric field gradients (12 atoms, 250 k-points, spin-polarised): 19 s on 16 vCPUs (AMD EPYC).", "Together these used 38 vCPU-minutes."]}}